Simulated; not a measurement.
{"formula": "Sr2Ga3Ge", "space_group": "Pmm2", "property": "electric field gradients and quadrupole couplings", "method": {"name": "r²SCAN", "program": "dft", "known_error": "In our tests on 74 crystals, 83 quadrupole couplings of various elements lay typically 10% from the measured ones, and within 25% four times in five, though small ones can be far off."}, "notes": ["The gradients are for atoms at rest. Vzz is the tensor's principal value of largest size. A coupling is the size of eQVzz/h, for the isotope's tabulated quadrupole moment Q (Stone, IAEA, INDC(NDS)-0833, 2021). A site's number counts its element's sites in the structure's order."], "caution": "Some of these results are doubtful; see the notes after them.", "structure": {"cell": {"a": 4.294, "b": 4.747, "c": 7.415}, "sites": [["Sr", "1a", 0, 0, 0], ["Sr", "1c", 0.5, 0, 0.4953], ["Ga", "1b", 0, 0.5, 0.3364], ["Ga", "1b", 0, 0.5, 0.6683], ["Ga", "1d", 0.5, 0.5, 0.8256], ["Ge", "1d", 0.5, 0.5, 0.1612]], "relaxed_in": "r²SCAN", "starting_structure": "a calculated one from the Alexandria database"}, "values": {"sites": {"Sr1": {"Vzz_1e21_V_per_m2": -0.8, "asymmetry": 0.56, "isotope": "87Sr", "quadrupole_coupling_size_MHz": 5.88, "highest_NQR_line_MHz": 0.953}, "Sr2": {"Vzz_1e21_V_per_m2": 1.04, "asymmetry": 0.99, "isotope": "87Sr", "quadrupole_coupling_size_MHz": 7.69, "highest_NQR_line_MHz": 1.17}, "Ga1": {"Vzz_1e21_V_per_m2": -2.93, "asymmetry": 0.37, "Vzz_axis": "along c (towards a neighbouring Ga)", "isotope": "69Ga", "quadrupole_coupling_size_MHz": 12.1, "highest_NQR_line_MHz": 6.18}, "Ga2": {"Vzz_1e21_V_per_m2": 3.63, "asymmetry": 0.68, "Vzz_axis": "along b", "isotope": "69Ga", "quadrupole_coupling_size_MHz": 15.0, "highest_NQR_line_MHz": 8.05}, "Ga3": {"Vzz_1e21_V_per_m2": -4.96, "asymmetry": 0.54, "Vzz_axis": "along a", "isotope": "69Ga", "quadrupole_coupling_size_MHz": 20.5, "highest_NQR_line_MHz": 10.7}, "Ge": {"Vzz_1e21_V_per_m2": -3.4, "asymmetry": 0.79, "isotope": "73Ge", "quadrupole_coupling_size_MHz": 16.1, "highest_NQR_line_MHz": 2.55}}}, "ground_state": {"method": "r²SCAN", "program": "dft", "energy_above_hull_meV_per_atom": 5, "magnetic_order": "none"}, "notes_on_the_results": {"notes": ["By Löwdin's projections, Ga1's p orbital along the axis of Vzz holds 0.75 electrons, and the two across it 0.77 each on average; Ga2's p orbital along the axis of Vzz holds 0.83 electrons, and the two across it 0.77 each on average; Ga3's p orbital along the axis of Vzz holds 0.79 electrons, and the two across it 0.76 each on average. These counts move charge from anions to cations, so they compare only between sites with like neighbours, and to about 0.03 electron. In our tests an imbalance of under 0.2 electron followed the gradient poorly.", "At Sr1, Sr2 and Ge, a coarser mesh of k-points may change the gradient by up to a quarter, or by 0.04 × 10²¹ V/m² where it is small.", "Where the asymmetry is near 1, Vzz's sign and axis say little.", "The remaining notes are on the crystal's structure and ground state.", "The crystal lies 5 meV per atom above another structure of this formula, one from OQMD in space group Fmmm."]}, "run_times": {"this_property": ["r²SCAN single point with electric field gradients (6 atoms, 2,700 k-points): 25 s on 16 vCPUs (AMD EPYC).", "r²SCAN single point with electric field gradients (6 atoms, 1,232 k-points): 33 s on 4 vCPUs (AMD EPYC).", "r²SCAN single point (6 atoms, 576 k-points): 30 s on 4 vCPUs (AMD EPYC).", "Together these used 11 vCPU-minutes."]}}